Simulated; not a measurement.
{"formula": "Y3Si2", "space_group": "Immm", "property": "magnetic ground state among collinear orders", "method": {"name": "r²SCAN", "program": "dft", "known_error": "On metals with no moment on V to Ni or in an f shell in our tests, it told rightly whether a magnet has a net moment or is an antiferromagnet in 4 of 7, gave moments to 7 of 18 that have no magnetic order, and made weak magnets' moments several times too large. Its competing phases and elements may have used any of our builds. Put on one zero, their energies agreed within 0.13 meV per atom in nine of ten, but about one magnetic run in fifty ended in another state."}, "notes": ["The moments are spins alone, and a site's is that within a sphere whose radius is about 0.4 of its atom's shortest bond.", "A label such as Y1 counts that element's sites, in the structure's order.", "The polarisation is averaged over about 0.1 eV."], "caution": "Some of these results are doubtful; see the notes after them.", "structure": {"cell": {"a": 4.319, "b": 6.256, "c": 8.892}, "sites": [["Y", "2a", 0, 0, 0], ["Y", "4j", 0.5, 0, 0.3015], ["Si", "4h", 0, 0.1969, 0.5]], "relaxed_in": "r²SCAN", "starting_structure": "a calculated one from the Alexandria database"}, "values": {"magnetic_order": "ferromagnetic", "kind_of_order_is_decided_in_this_method": false, "net_moment_μB_per_formula_unit": 0.77, "magnetisation_T": 0.075, "site_moments_μB": {"Y1": 0.13, "Y2": 0.08}, "spin_polarisation_at_fermi_level_percent": 29, "list_of_orders": [{"order": "parallel spins", "energy_meV_per_magnetic_atom": 0}, {"order": "no moments", "energy_meV_per_magnetic_atom": 2.4}]}, "ground_state": {"method": "r²SCAN", "program": "dft", "energy_above_hull_meV_per_atom": 110}, "notes_on_the_results": {"notes": ["By their coarse meshes of k-points, the list's energies can be several meV off.", "Another structure of this formula, one built by analogy with a form of Ce₃Si₂, in space group P4/mbm, lies 81 meV per atom below the crystal.", "The magnetic order is undecided, since the lowest states are too close to rank with confidence. One of them has no moments, and the values are for another. DFT often gives a metal weak moments that the real one lacks, so this one's may not be real.", "No state is clearly lower than this one, of those found from seven collinear starts. The list's distances and energies, per Y, are from rougher runs with fewer k-points, on the structure relaxed from parallel spins. With the two compared states relaxed and with the full k-points, the best other state lies 1.3 meV per Y higher. One rougher run, whose opposed spins are slight within the atomic spheres, ended 0.8 meV per Y below parallel spins, and isn't counted among the other states."]}}